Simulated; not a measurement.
{"formula": "ScGdO3", "space_group": "Ia-3", "property": "random alloy", "of": {"alloy": "(Sc1-xGdx)2O3", "x": 0.5}, "method": {"name": "r²SCAN on a special quasirandom cell of 40 atoms, at 0 K and without the entropy of mixing; the gap is HSE06's without spin–orbit coupling, from that cell's highest filled level to its lowest empty one", "program": "The DFT code, and icet 4.0 for the arrangement"}, "notes": ["The gap is that of one small arrangement, whose outermost levels may lie on a few atoms, so it can differ in a larger cell.", "r²SCAN can choose the wrong magnetic order for an end member, or give one to a crystal that really has none.", "The distances are means over each shared site's 6 nearest atoms.", "Sc is spread evenly over 2 kinds of site, though real atoms may prefer one.", "The formation energy is relative to ferromagnetic hcp Gd, hcp Sc (ferromagnetic in r²SCAN, unlike the real metal; the moments lower it by about 40 meV per atom) and O₂ molecules."], "values": {"band_gap_eV": 5.5, "mixing_energy_meV_per_atom": 43.8, "interaction_parameter_eV_per_shared_site": 0.438, "formation_energy_eV_per_atom": -3.746, "net_spin_moment_μB_per_atom": 0.0, "mean_sizes_of_spin_moments_in_atomic_spheres_μB": {"Gd": 6.83}, "density_g_per_cm3": 6.05, "volume_Å3_per_atom": 13.74, "volume_above_vegards_law_percent": 0.1, "mean_nearest_neighbour_distances_Å": {"Sc–O": 2.16, "Gd–O": 2.3}}, "structure": {"cell": {"a": 10.322}, "sites": [[{"Sc": 0.5, "Gd": 0.5}, "8a", 0, 0, 0], [{"Sc": 0.5, "Gd": 0.5}, "24d", 0.2827, 0, 0.25], ["O", "48e", 0.0979, 0.1414, 0.6298]], "relaxed_in": "r²SCAN", "starting_structure": "one between the relaxed Sc2O3 and Gd2O3, both begun in the structure of Sc2O3, which is a measured one from the Crystallography Open Database"}, "ground_state": {"method": "r²SCAN", "program": "dft", "energy_above_hull_meV_per_atom": 55}, "notes_on_the_results": {"notes": ["Among measured and predicted phases the hull is of GdScO3 (Pnma), and lies 11 meV per atom below the end members in this structure, from which the mixing energy is taken.", "The cell's spins were started in the ferrimagnetic order that was found for Gd2O3. No other start was tried, so a lower state may exist, and a real alloy's spins may be disordered. The mixing energy is taken from each end member's own lowest state, which for Sc2O3 has no moments.", "The structure is the supercell's average, in Sc2O3's symmetry, and the atoms lie up to 0.23 Å from its sites. A learned potential took the relaxation's first steps, and DFT finished it.", "The crystal lies 55 meV per atom above another structure of this formula, a measured one (COD 1539552) in space group Pnma. That structure has a formation energy of −3.801 eV per atom and 12.5 Å³ per atom, and is listed with 20 atoms in its primitive cell. On its own mesh of k-points, that structure's gap is 4.6 eV in r²SCAN (a full calculation may find another magnetic order, and a gap that differs by about 1 eV)."], "on_the_method": {"known_error": "In our tests on crystals other than halides to which it gave 4 to 6 eV, HSE06 missed 14 measured band gaps by 0.4 eV on average, nearly always too narrow, and 28 edges of absorption by as much, either way."}}, "run_times": {"this_property": ["The learned potential PET-MAD, first guess at the structure, which DFT may not use (40 atoms): 12 s on 4 vCPUs (AMD EPYC).", "r²SCAN single point, 2 runs (40 atoms, spin-polarised): 25 s (3×3×3 k-mesh) and 75 s (16 k-points, light settings) on 4 vCPUs.", "r²SCAN single point, 60 runs: from 10 s (40 atoms, 5×5×5 k-mesh) to 8.6 min (80 atoms, 2×2×2 k-mesh, spin-polarised, light settings) on 16 vCPUs, summing to 92 min.", "r²SCAN relaxation, 3 runs (40 atoms, 3×3×3 k-mesh): from 12 s (4 steps) to 3.6 min (spin-polarised, 5 steps) on 16 vCPUs, summing to 6.7 min.", "r²SCAN single point with band energies, 5 runs (40 atoms): from 8 s (3×3×3 k-mesh, bands at 25 k-points) to 10 min (96 k-points, bands at 128 k-points, spin-polarised) on 16 vCPUs, summing to 25 min.", "r²SCAN single point with band energies (40 atoms, 3×3×3 k-mesh, bands at 2 k-points): 10 s on 4 vCPUs (AMD EPYC).", "The learned potential PET-OMat, first guess at the structure, which DFT may not use (40 atoms): 8 s on 4 vCPUs (Intel Xeon).", "The learned potential PET-OMat, relaxations of the shaken end members, with the choice of their supercell (40 atoms): 21 s on 4 vCPUs (Intel Xeon).", "icet and the learned potential PET-OMat, search for a special quasirandom structure, and its relaxation to start DFT from (40 atoms): 33 s on 4 vCPUs (AMD EPYC).", "HSE06 single point with band energies (40 atoms, 18 k-points, bands at 3 k-points, spin-polarised): 15 min on 32 vCPUs (AMD EPYC).", "Together these used 41 vCPU-hours.", "Its runs, timed or not, include those on its pure end members."]}}